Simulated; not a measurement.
{"material": "amorphous Ta₈₁Nb₁₉ oxide", "family": "optical oxide films and glasses", "design": {"base": "Ta", "second": "Nb", "second_percent": 19, "third": null, "third_percent": 0, "fourth": null, "fourth_percent": 0}, "nominal_atomic_percent": {"Nb": 5.43, "O": 71.43, "Ta": 23.14}, "method": "One cell of this glass, which learned potentials quenched from the melt and DFT then relaxed. One cell's values scatter about the glass's. Springs kept the hot anions from pairing. So fast a quench leaves more disorder than a real glass has, and the composition may really crystallise or unmix. VASP then calculated the cells in r²SCAN+rVV10 at one k-point, without spin. A cell counts as relaxed if no force is over 0.15 eV/Å. A learned potential proposes how the ions follow a strain or a field, and directions in which it slides are pinned. That can leave one cell's modulus a fifth too high. The moduli are Voigt's averages, an upper bound. Neighbours are counted within 1.32 times the cation's usual distance to its three nearest anions, and their means are over the cations. The mean bond length averages each kind of bond's median. The formation energy is from the elements' crystals and molecules, whose runs had their own cutoff and k-meshes, with no correction. The electrons' responses are plain r²SCAN's. The spectrum is of independent electrons on a finer mesh, with the empty bands raised by HSE06's shift. Tauc's line is fitted where α is 30,000 to 200,000 per cm, and no gap is given where it ends well below the cells' lowest transitions. The index is at 633 nm, from ε∞ in a finite field, with that spectrum's dispersion.", "check_against_measurements": {"summary": "Against measurements on dense films and bulk glasses of oxides and oxynitrides, this method's mean error, and its root-mean-square error in a change, were: density 1% low and 5% (45 cases); Young's modulus 18% low and 21% (29 cases); index 1% high and 3% (34 cases); dielectric constant κ 3% low and 37% (76 cases); Tauc gap 13% low and 23% (31 cases, and 1 with no value). Over amorphous materials of all sorts, they were 1% high and 2% for 50 bond lengths, and 1% high and 13% for 53 coordination numbers. No formation energy or thermal conductivity was compared.", "properties": {"density": {"bar": "met", "least_change_taken_as_resolved": "12%"}, "Young's modulus": {"bar": "missed, with an error in a change of 21% (23% among films), against a bar of 11% and 64% for predicting no change", "least_change_taken_as_resolved": "26%"}, "refractive index": {"bar": "missed, with an error in a change of 4.1% among films, against a bar of 3.5% and 19% for predicting no change", "least_change_taken_as_resolved": "7%"}, "dielectric constant κ": {"bar": "missed, with an error in a change of 37% (45% among films), against a bar of 15% and 90% for predicting no change", "least_change_taken_as_resolved": "57%"}, "Tauc gap": {"bar": "missed, with an error in a change of 23%, against a bar of 9% and 39% for predicting no change", "least_change_taken_as_resolved": "26%"}, "mean bond length": {"bar": "missed, with an error in a change of 2.7% among films, against a bar of 2% and 22% for predicting no change", "least_change_taken_as_resolved": "4%"}, "mean coordination number": {"bar": "missed, with an error in a change of 13% (15% among films), against a bar of 10% and 69% for predicting no change", "least_change_taken_as_resolved": "17%"}}}, "atoms_in_the_cell": {"Nb": 6, "O": 70, "Ta": 22}, "density_g_per_cm3": 6.748, "youngs_modulus_gpa": 106.743, "mean_coordination": 5.75, "mean_bond_length_angstrom": 1.969, "formation_energy_ev_per_atom": -2.986, "bulk_modulus_gpa": 81.565, "shear_modulus_gpa": 41.635, "failures": [], "structure_from_the_learned_potential": {"cubic_cell_side_angstrom": 11.183, "positions_angstrom": {"Nb": [[0.233, 2.885, 0.192], [0.792, 8.961, 6.057], [8.058, 1.107, 5.245], [9.016, 7.347, 1.546], [7.113, 4.871, 2.616], [9.326, 7.37, 4.6]], "O": [[1.75, 7.4, 6.393], [0.491, 1.323, 3.931], [1.386, 5.19, 3.953], [6.979, 2.751, 10.52], [1.018, 2.758, 9.581], [5.28, 9.358, 2.482], [2.146, 9.833, 7.251], [6.132, 8.007, 10.677], [10.057, 2.377, 8.108], [8.034, 6.595, 3.25], [4.189, 9.96, 0.233], [6.247, 4.681, 4.289], [5.787, 9.33, 7.474], [0.727, 0.911, 7.53], [9.611, 0.599, 6.046], [7.576, 8.742, 1.375], [3.162, 0.557, 5.715], [3.87, 6.816, 0.122], [0.353, 3.355, 2.095], [8.088, 1.123, 8.553], [0.525, 4.987, 8.029], [7.154, 11.124, 1.168], [0.602, 4.773, 10.909], [7.32, 7.33, 7.83], [9.334, 4.702, 9.469], [5.359, 6.586, 2.301], [10.52, 10.961, 9.712], [3.184, 5.079, 9.078], [9.216, 8.823, 3.194], [1.396, 10.107, 4.708], [10.056, 6.664, 0.15], [2.82, 7.793, 3.404], [9.722, 2.533, 10.875], [9.901, 7.532, 8.891], [2.656, 2.521, 7.453], [10.401, 6.554, 2.712], [5.593, 5.484, 7.014], [0.389, 3.311, 5.781], [5.678, 5.101, 10.07], [8.351, 3.686, 2.574], [4.315, 1.57, 0.354], [7.545, 3.78, 7.83], [3.333, 4.07, 0.266], [1.382, 6.819, 9.553], [7.632, 6.112, 0.888], [8.044, 2.936, 5.286], [1.616, 6.473, 1.332], [1.058, 1.132, 0.507], [0.163, 7.981, 4.345], [4.723, 2.944, 9.102], [8.363, 5.76, 5.64], [5.783, 4.296, 1.282], [2.615, 0.297, 9.62], [8.25, 8.552, 5.562], [4.66, 0.472, 8.011], [6.722, 0.45, 6.261], [5.379, 3.101, 6.302], [3.889, 7.342, 7.928], [10.63, 9.727, 7.197], [8.384, 10.045, 8.008], [9.915, 9.165, 0.781], [2.921, 4.961, 6.575], [2.658, 2.572, 3.952], [6.39, 10.585, 9.972], [2.894, 0.163, 2.381], [5.253, 7.739, 5.195], [10.028, 0.315, 1.67], [8.011, 0.176, 3.64], [10.283, 7.4, 6.353], [1.528, 9.841, 0.466]], "Ta": [[2.729, 0.38, 7.642], [4.211, 3.796, 7.482], [0.959, 3.224, 3.934], [1.152, 6.768, 3.087], [2.215, 6.212, 7.799], [6.384, 10.974, 8.123], [9.934, 0.327, 7.961], [0.706, 2.996, 7.702], [7.067, 4.469, 6.026], [2.479, 5.631, 10.912], [6.05, 9.705, 0.429], [5.113, 3.19, 10.931], [11.059, 10.603, 0.29], [5.509, 7.473, 7.072], [8.372, 2.981, 9.284], [8.587, 10.364, 2.14], [8.899, 8.282, 7.461], [5.728, 6.317, 0.212], [2.947, 0.173, 0.318], [2.215, 0.562, 4.069], [10.653, 5.981, 9.686], [4.686, 7.901, 3.374]]}}, "structure_relaxed_by_dft": {"cubic_cell_side_angstrom": 11.167, "positions_angstrom": {"Nb": [[0.264, 2.877, 0.18], [0.788, 8.97, 6.038], [8.035, 1.138, 5.2], [9.01, 7.325, 1.546], [7.086, 4.838, 2.633], [9.329, 7.342, 4.592]], "O": [[1.742, 7.396, 6.36], [0.49, 1.344, 3.929], [1.416, 5.198, 3.968], [6.958, 2.722, 10.527], [1.024, 2.756, 9.564], [5.29, 9.362, 2.46], [2.124, 9.822, 7.23], [6.157, 7.974, 10.627], [10.033, 2.384, 8.099], [8.051, 6.537, 3.249], [4.162, 9.879, 0.213], [6.226, 4.688, 4.31], [5.773, 9.341, 7.465], [0.71, 0.923, 7.503], [9.567, 0.61, 6.02], [7.561, 8.706, 1.374], [3.165, 0.541, 5.699], [3.879, 6.798, 0.121], [0.393, 3.373, 2.078], [8.067, 1.131, 8.556], [0.511, 4.996, 8.027], [7.146, 11.094, 1.125], [0.605, 4.775, 10.889], [7.308, 7.325, 7.825], [9.325, 4.696, 9.486], [5.377, 6.566, 2.292], [10.493, 10.969, 9.691], [3.188, 5.071, 9.057], [9.192, 8.797, 3.196], [1.363, 10.123, 4.686], [10.06, 6.681, 0.148], [2.853, 7.78, 3.415], [9.733, 2.511, 10.861], [9.88, 7.519, 8.862], [2.635, 2.52, 7.436], [10.4, 6.543, 2.716], [5.561, 5.48, 7.036], [0.381, 3.328, 5.773], [5.681, 5.066, 10.064], [8.306, 3.625, 2.621], [4.301, 1.522, 0.358], [7.527, 3.788, 7.859], [3.299, 4.029, 0.268], [1.391, 6.815, 9.532], [7.635, 6.074, 0.898], [8.049, 2.975, 5.312], [1.638, 6.446, 1.329], [1.08, 1.119, 0.501], [0.181, 7.983, 4.32], [4.679, 2.927, 9.112], [8.338, 5.781, 5.663], [5.76, 4.273, 1.284], [2.605, 0.27, 9.596], [8.242, 8.538, 5.547], [4.642, 0.506, 7.985], [6.723, 0.478, 6.244], [5.391, 3.091, 6.325], [3.87, 7.354, 7.921], [10.593, 9.72, 7.175], [8.361, 10.054, 7.98], [9.881, 9.15, 0.772], [2.902, 4.952, 6.555], [2.675, 2.585, 3.935], [6.354, 10.558, 9.942], [2.908, 0.154, 2.368], [5.297, 7.719, 5.188], [10.019, 0.317, 1.675], [7.96, 0.163, 3.617], [10.291, 7.388, 6.335], [1.509, 9.799, 0.491]], "Ta": [[2.702, 0.396, 7.639], [4.201, 3.803, 7.489], [0.968, 3.239, 3.919], [1.181, 6.774, 3.085], [2.231, 6.229, 7.773], [6.371, 11.001, 8.109], [9.904, 0.335, 7.942], [0.692, 3.017, 7.678], [7.047, 4.479, 6.054], [2.481, 5.616, 10.892], [6.034, 9.662, 0.42], [5.089, 3.156, 10.936], [11.032, 10.591, 0.287], [5.512, 7.49, 7.072], [8.363, 2.977, 9.301], [8.567, 10.343, 2.128], [8.889, 8.291, 7.43], [5.74, 6.297, 0.216], [2.934, 0.121, 0.324], [2.225, 0.583, 4.058], [10.648, 5.984, 9.66], [4.718, 7.896, 3.369]]}}, "run_times": ["melt and quench on the learned potential PET-MAD-S 1.6 (with VASP's single points, to correct its pressure), 6 runs (98 atoms): 6,843 to 9,165 s each on 4 vCPUs (AMD EPYC).", "r²SCAN+rVV10 relaxation in VASP, 6 runs (98 atoms): 529 to 1,696 s each on 16 vCPUs (AMD EPYC, Intel Xeon).", "r²SCAN response to a field in VASP, 4 runs (98 atoms): 1,409 to 3,408 s each on 16 vCPUs (AMD EPYC, Intel Xeon).", "r²SCAN+rVV10 force constants in VASP, 4 runs (98 atoms): 798 to 2,460 s each on 16 vCPUs (AMD EPYC, Intel Xeon).", "r²SCAN+rVV10 elastic constants in VASP, 6 runs (98 atoms): 886 to 1,674 s each on 16 vCPUs (AMD EPYC, Intel Xeon).", "HSE06 levels in VASP, 4 runs (98 atoms): 266 to 953 s each on 16 vCPUs (AMD EPYC, Intel Xeon).", "r²SCAN optical spectrum in VASP, 4 runs (98 atoms): 605 to 1,630 s each on 16 vCPUs (AMD EPYC, Intel Xeon).", "r²SCAN response to a field in VASP (again, by damped steps, as the Born charges had missed their sum rule) (98 atoms): 4,775 s on 16 vCPUs (AMD EPYC)."]}